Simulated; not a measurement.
{"formula": "NaTm(SeO4)2", "space_group": "P-1", "property": "band gap under pressure", "method": {"name": "r²SCAN, from cells of slightly less and more volume with the shape and atoms relaxed, at 0 K", "program": "our DFT code", "known_error": "In our tests of r²SCAN on nine mostly stiff crystals without moments, the gap's dE/d ln V was on average 1.0 eV from the measured one and its dE/dP 7 meV per GPa, though a soft crystal's error per GPa can be many times that; none of those tests used our PAW files with 4f in the core."}, "notes": ["With 4f held in the core, the band edges are those of the other electrons, and the real crystal may have a 4f level between them.", "The remaining notes are on the crystal's structure and ground state.", "Tm is calculated as trivalent, with its 4f electrons held in the core, so their moment and levels are left out. Its PAW file is pslibrary's, regenerated with an added f projector that was set by agreement with VASP.", "The gap in r²SCAN is usually too narrow, but the 4f levels that are left out, above all Pr's and Tb's, can really lie inside a wide gap, and make the real one narrower still."], "values": {"gap_slope_with_pressure_meV_per_GPa": 53.5, "gap_slope_with_log_volume_eV": -3.67, "least_direct_gap_slope_with_log_volume_eV": -3.67, "hydrostatic_bulk_modulus_GPa": 68.7}, "structure": {"cell": {"a": 6.629, "b": 6.846, "c": 7.03, "alpha": 79.61, "beta": 83.41, "gamma": 89.61}, "sites": [["Na", "2i", 0.0716, 0.1846, 0.2591], ["Tm", "2i", 0.3356, 0.6831, 0.3259], ["Se", "2i", 0.1248, 0.3062, 0.7265], ["Se", "2i", 0.4395, 0.7846, 0.7953], ["O", "2i", 0.0094, 0.8501, 0.3652], ["O", "2i", 0.0413, 0.5128, 0.2789], ["O", "2i", 0.2, 0.2162, 0.9334], ["O", "2i", 0.2824, 0.7791, 0.631], ["O", "2i", 0.3047, 0.785, 0.0053], ["O", "2i", 0.3359, 0.3827, 0.5767], ["O", "2i", 0.4154, 0.0156, 0.2713], ["O", "2i", 0.4145, 0.4096, 0.1918]], "relaxed_in": "r²SCAN", "starting_structure": "a guess, made by putting other elements into another crystal's structure, and relaxing or resizing it with learned potentials"}, "ground_state": {"method": "r²SCAN", "program": "our DFT code", "energy_above_hull_meV_per_atom": 0, "band_gap_eV": 4.3, "magnetic_order_without_4f_moments": "none"}, "notes_on_the_results": {"notes": ["With 2% less and more volume (steps of 0.02 in ln V), and the shape and atoms relaxed, the pressure changes by +1.43 and −1.32 GPa, which is a bulk modulus of 68.7 GPa. Each 1% of volume changes a by 0.42%, b by 0.35% and c by 0.26%, and the angles too.", "The r²SCAN gap changes by +74 meV when squeezed and by −73 meV when stretched, so dE/d ln V is −3.67 eV and dE/dP is 53.5 meV per GPa.", "The gap stays direct, so the least direct gap has nearly the same slope."]}, "run_times": {"this_property": ["Our DFT code, r²SCAN relaxation in a fixed cell, 11 runs (24 atoms, 140 k-points): from 71 s (5 steps) to 5.5 min (9 steps) on 16 vCPUs, summing to 33 min.", "Our DFT code, r²SCAN single point with band energies, 3 runs (24 atoms, 36 k-points): from 18 s (bands at 36 k-points) to 24 s (bands at 82 k-points) on 16 vCPUs (Intel Xeon), summing to 60 s.", "Together these used 9.0 vCPU-hours."]}}